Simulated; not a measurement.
{"formula": "Ag2BeSnSe4", "space_group": "I-42m", "property": "point defect", "of": {"defect": "Be vacancy"}, "method": {"name": "HSE06 supercell at one k-point, with the atoms held where r²SCAN+rVV10 left them after a search in PBEsol, and corrected for its size", "program": "VASP 6.6.1, with our DFT code for the band gap and the permittivities, and pydefect 0.10.1 for the correction"}, "notes": ["The remaining notes are on the crystal's structure and ground state.", "The ground state's two gaps alone don't show whether spin–orbit coupling has inverted the bands.", "r²SCAN+rVV10 puts Cu's and Ag's filled d levels too high, so such a compound's gap is typically 0.6 to 1.1 eV too narrow, and can close."], "caution": "Some of these results are doubtful; see the notes after them.", "values": {"host_band_gap_eV": 0.72, "stable_charges": [0, -1, -2], "transition_levels": [{"charges": "0/-1", "above_valence_band_eV": null, "below_conduction_band_eV": null}, {"charges": "-1/-2", "above_valence_band_eV": null, "below_conduction_band_eV": null}]}, "structure": {"cell": {"a": 5.52, "c": 12.643}, "sites": [["Ag", "4d", 0, 0.5, 0.25], ["Be", "2a", 0, 0, 0], ["Sn", "2b", 0, 0, 0.5], ["Se", "8i", 0.2254, 0.2254, 0.1116]], "relaxed_in": "r²SCAN+rVV10", "starting_structure": "a calculated one, made by putting other elements into a structure from the Materials Project or the Crystallography Open Database and relaxing it with the learned potential PET-OMat"}, "ground_state": {"method": "r²SCAN+rVV10", "program": "our DFT code", "energy_above_hull_meV_per_atom": 54, "magnetic_order": "none"}, "notes_on_the_results": {"notes": ["Charges from +2 to −2 were calculated, in a supercell of 48 atoms whose images lie 10.8 Å apart. There, at one mean-value k-point, away from Γ, VASP relaxed 24 defect structures with PBEsol, and then, with r²SCAN+rVV10, the best at each charge that the defect held. A relaxation stops, often at its first step in the second functional, once it is predicted to gain under 4 meV more in the first or 8 meV in the second, and that gain is counted. One that runs out of steps may have up to 50 meV left. The size correction (after Kumagai and Oba) uses a static permittivity of 9.5 to 12.0 by axis, from our DFT code's perturbation theory with r²SCAN. That functional gives this crystal a direct gap of only 0.19 eV, so the permittivity is a rough one, from a coarse k-mesh that avoids the points of high symmetry.", "VASP then ran HSE06 on three of the defect's structures and on the perfect cell, with the atoms held. Those are the states that were stable in r²SCAN or might become so, and the hybrid hasn't tested any other charge. The valence-band top is the perfect cell's highest level, moved by r²SCAN's step from its k-point to the true top, and the gap of 0.7 eV is HSE06's by our DFT code. These values leave out spin–orbit coupling, which narrows the ground state's gap by 0.06 eV.", "A carrier is widely spread in the hybrid. In so small a cell its exchange with itself and the size correction then make its level too deep, so that isn't settled. In our tests such acceptors came out 0.15 to 0.35 eV deeper than measured.", "As the Fermi level rises through the gap, the defect's charge goes from 0 to −1, then −2. (0/−1) isn't settled, and came out 0.23 eV above the valence-band top and 0.50 eV below the conduction-band bottom. (−1/−2) isn't settled, and came out 0.62 eV above the valence-band top and 0.10 eV below the conduction-band bottom. No positive state was found to be stable in the gap.", "Counting from the valence-band top, the study from r²SCAN+rVV10's energies, in the same gap, has (0/−1) at 0.13 eV; (−1/−2) at 0.47 eV.", "At a charge of −2, its 4 nearest Se (at first 2.26 Å away) move about 0.05 Å inwards. At a charge of −1, with one unpaired electron and 51% of the atoms' spin on seven Se, its 4 nearest Se (at first 2.26 Å away) move about 0.05 Å inwards. At a charge of 0, its 4 nearest Se (at first 2.26 Å away) move about 0.05 Å inwards.", "At a charge of 0 a carrier has a wide orbital, which in so small a cell gains up to 0.11 eV too much by exchange with itself, so it may be bound that much less.", "At a charge of 0 or above, the vacancy's holes can bond the anions around it in many ways. So further starting structures brought those anions together, or moved one towards the empty site. The most promising new structures, if any, were also relaxed in r²SCAN+rVV10, and count where it finds them clearly lower. A still lower one isn't ruled out. That near the conduction-band bottom, and at so high a charge, (−1/−2) may not lie in the gap at all, given the error of the correction for the cell's size. Not every starting structure settled in the search for a distortion that traps a hole at a charge of −2, so a lower state at a charge of −1 may have been missed."], "on_the_method": {"known_error": "This sort of defect wasn't checked systematically, but donors' levels deeper than 0.1 eV were 0.3 eV from measured ones on average, and anion vacancies' 0.5 eV."}}, "run_times": {"this_property": ["Our DFT code, r²SCAN single point, 2 runs (8 atoms): 7 s (75 k-points) and 14 s (200 k-points) on 4 vCPUs (AMD EPYC).", "Our DFT code, r²SCAN single point with band energies, 3 runs (8 atoms, 147 k-points): from 9 s (bands at 3 k-points) to 18 s (bands at 70 k-points) on 4 vCPUs (AMD EPYC), summing to 37 s.", "Our DFT code, HSE06 single point with band energies, 2 runs (8 atoms, 75 k-points): 51 s (bands at 1 k-point) and 80 s (bands at 3 k-points) on 16 vCPUs (AMD EPYC).", "Our DFT code, HSE06 single point (8 atoms, 75 k-points): 19 s on 16 vCPUs (AMD EPYC).", "Our DFT code, r²SCAN single point with band energies (8 atoms, 147 k-points, bands at 4 k-points): 10 s on 4 vCPUs (Intel Xeon 6975P-C).", "Our DFT code, r²SCAN DFPT permittivity and Born charges with their ground state (8 atoms, 75 k-points): 32 min on 4 vCPUs (Intel Xeon Platinum 8124M).", "Our DFT code, r²SCAN DFPT Γ-point phonons with their ground state (8 atoms, 75 k-points): 54 min on 4 vCPUs (Intel Xeon 6975P-C).", "pydefect, finite-size charge corrections, 21 runs: 2 to 3 s each on 4 vCPUs (AMD EPYC), summing to 58 s.", "Its runs, timed or not, include those on the perfect crystal, and the semilocal search for the defect's structures."]}}